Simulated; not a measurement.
{"formula": "BaCu(SeO3)2", "space_group": "P2_1/c", "property": "dielectric response", "method": {"name": "r²SCAN finite displacements for the vibrations and the Born charges, by forces and Berry phases, and HSE06 perturbation theory for the electronic permittivity, at 0 K, in its magnetic order", "program": "dft", "known_error": "In our tests of this method on magnetic insulators in which HSE06 gave a value, most of them with a U, the electronic permittivity was typically 5% from the measured one (12 crystals, whose mean errors reached 10%), and the static one typically 7% (15, many measured at room temperature, whose mean errors reached 21%)."}, "notes": ["Perturbation theory here doesn't take r²SCAN with spin, so the electronic permittivity is HSE06's, on the same structure.", "The indices and the reflectance, at normal incidence, hold well below the gap and above the vibrations, and the polarisability is by Clausius and Mossotti's relation. A single permittivity is a mean over directions, and the single index and the reflectance follow from the mean electronic permittivity. The principal indices are listed lowest first, and the birefringence is their spread.", "Tensors have x along a and y in the plane of a and b, and a Born tensor is that of the atom at its site's listed position, with a row for each direction of the field. An element's sites are numbered in the structure's order.", "The listed frequencies are harmonic, at Γ and transverse, with each degenerate set given once. Stability away from Γ wasn't calculated.", "The remaining notes are on the crystal's structure and ground state.", "A real form can lie above another if it is made at high pressure or temperature. DFT can also misrank two forms, as r²SCAN puts rutile above anatase, and hcp Co above bcc.", "r²SCAN binds monovalent Cu in oxides too weakly against divalent Cu and the metal, by about 0.1 eV for each Cu atom in our test against measurement. So it makes Cu₂O unstable against CuO and Cu, though the real one is stable.", "r²SCAN can choose the wrong magnetic order, or give one to a crystal that really has none."], "caution": "The crystal's structure or ground state is in some doubt; see the notes after the results.", "structure": {"cell": {"a": 5.301, "b": 13.246, "c": 8.914, "beta": 89.95}, "sites": [["Ba", "4e", 0.2295, 0.201, 0.3089], ["Cu", "4e", 0.2265, 0.6332, 0.9011], ["Se", "4e", 0.2656, 0.6381, 0.5357], ["Se", "4e", 0.3118, 0.0091, 0.7096], ["O", "4e", 0.0849, 0.7294, 0.4515], ["O", "4e", 0.2055, 0.593, 0.1096], ["O", "4e", 0.2162, 0.1148, 0.6232], ["O", "4e", 0.2842, 0.6953, 0.7088], ["O", "4e", 0.3705, 0.5048, 0.8306], ["O", "4e", 0.4431, 0.1607, 0.0287]], "relaxed_in": "r²SCAN", "starting_structure": "a calculated one from the Materials Project"}, "values": {"static_permittivity": 8.38, "electronic_permittivity": 3.27, "ionic_permittivity": 5.11, "refractive_index": 1.81, "principal_refractive_indices": [1.78, 1.816, 1.825], "birefringence": 0.045, "reflectance_below_the_gap": 0.083, "electronic_polarisability_Å3_per_formula_unit": 16.1, "static_permittivity_tensor": [[9.28, 0, 0.5], [0, 7.45, 0], [0.5, 0, 8.4]], "electronic_permittivity_tensor": [[3.17, 0, 0.01], [0, 3.3, 0], [0.01, 0, 3.33]], "born_charges_e": [{"site": "Ba", "mean": 2.82, "tensor": [[3.02, -0.08, -0.15], [0.05, 2.72, -0.5], [-0.07, -0.32, 2.73]]}, {"site": "Cu", "mean": 2.01, "tensor": [[1.63, -0.29, -0.1], [-0.16, 2.05, -0.46], [-0.3, -0.06, 2.33]]}, {"site": "Se1", "mean": 2.41, "tensor": [[2.34, -0.49, 0.09], [-0.97, 1.58, -0.57], [0.15, 0.36, 3.3]]}, {"site": "Se2", "mean": 2.32, "tensor": [[2.65, -0.35, 0.37], [0.46, 3.0, 0.01], [0.41, 0.35, 1.31]]}, {"site": "O1", "mean": -1.75, "tensor": [[-1.55, 0.66, -0.33], [0.35, -2.06, 0.48], [-0.37, 0.75, -1.65]]}, {"site": "O2", "mean": -1.58, "tensor": [[-1.24, 0.44, -0.23], [0.52, -1.97, 1.03], [-0.06, 0.47, -1.51]]}, {"site": "O3", "mean": -1.58, "tensor": [[-1.55, 0.74, -0.44], [0.4, -2.11, 0.67], [-0.11, 0.13, -1.09]]}, {"site": "O4", "mean": -1.61, "tensor": [[-1.08, 0.01, -0.02], [0, -0.84, 0.58], [-0.09, -0.65, -2.91]]}, {"site": "O5", "mean": -1.5, "tensor": [[-2.25, 0.02, 0.42], [0.39, -1.41, -0.17], [-0.12, -0.19, -0.83]]}, {"site": "O6", "mean": -1.53, "tensor": [[-1.95, 0.48, 0.38], [-0.23, -0.97, 0.12], [0.55, -0.04, -1.69]]}], "infrared_active_frequencies_cm-1": [56, 72, 74, 79, 81, 89, 90, 94, 96, 106, 109, 111, 114, 127, 129, 135, 140, 149, 151, 158, 167, 176, 183, 220, 229, 230, 238, 256, 262, 282, 305, 311, 321, 322, 328, 357, 363, 410, 414, 441, 444, 472, 478, 507, 522, 671, 685, 696, 712, 742, 754, 776, 784, 815, 821, 825, 840], "permittivity_that_each_adds": [0.0, 0.42, 0.0, 0.15, 0.54, 0.16, 0.24, 0.04, 0.02, 0.13, 0.22, 0.15, 0.59, 0.02, 0.09, 0.01, 0.25, 0.05, 0.37, 0.04, 0.02, 0.02, 0.1, 0.05, 0.05, 0.1, 0.0, 0.02, 0.0, 0.02, 0.08, 0.01, 0.01, 0.03, 0.18, 0.02, 0.01, 0.0, 0.06, 0.1, 0.03, 0.06, 0.0, 0.01, 0.05, 0.22, 0.04, 0.04, 0.11, 0.0, 0.1, 0.02, 0.02, 0.03, 0.02, 0.0, 0.01], "other_optical_frequencies_cm-1": [42, 49, 70, 71, 76, 80, 84, 90, 90, 93, 96, 101, 105, 107, 112, 113, 123, 128, 133, 133, 141, 142, 155, 166, 167, 174, 176, 177, 223, 239, 270, 273, 295, 316, 327, 336, 338, 339, 356, 365, 413, 418, 460, 464, 467, 468, 510, 530, 663, 669, 681, 737, 737, 742, 750, 762, 815, 821, 824, 833], "highest_polar_longitudinal_frequency_cm-1": 851}, "ground_state": {"method": "r²SCAN", "program": "dft", "energy_above_hull_meV_per_atom": 6, "magnetic_order": "ferromagnetic", "kind_of_order_is_decided_in_this_method": false}, "notes_on_the_results": {"notes": ["Of the 5.11 that the ions add to the mean permittivity, 0.59 comes from the vibration at 114 cm⁻¹ (kinetic energy 51% Ba, 27% Se and 16% O), 0.54 from that at 81 cm⁻¹ (51% Ba, 22% Se and 18% O) and 0.42 from that at 72 cm⁻¹ (38% Se, 30% Ba and 25% O). The polar vibrations' mean frequency, weighted by what each adds and taken over inverse squares, is 115 cm⁻¹.", "The lowest optical vibration's kinetic energy is 51% Ba, 26% Se and 14% O, and the highest one's 86% O and 14% Se.", "The structure's symmetry forbids piezoelectricity.", "For comparison, the crystal was relaxed again and calculated wholly in PBEsol, with a U of 7 eV on Cu. Its volume there is 1.7% smaller. Its gap on the k-mesh is then 1.61 eV. That gives a mean electronic permittivity of 3.90 and a static one of 9.76, with the lowest vibration at 40 cm⁻¹. That relaxation, and any run in PBEsol with phonons or Berry phases, count in this record's times, but not in its values.", "The remaining notes are on the crystal's structure and ground state.", "The crystal lies 6 meV per atom above another structure of this formula, a measured one (COD 1529833) in space group C2/c.", "The magnetic order is undecided, since the lowest states are too close to rank with confidence.", "Without a U, the gap in r²SCAN of a compound with moments on an open d shell can be several times too narrow."]}, "run_times": {"this_property": ["r²SCAN finite-difference Γ-point phonons with their ground state (40 atoms, 24 k-points, spin-polarised): 33 min on 16 vCPUs (Intel Xeon).", "r²SCAN single point with Berry-phase polarisation, 61 runs (40 atoms, 72 k-points, spin-polarised): 58 s to 5.4 min each on 16 vCPUs, summing to 2.3 h.", "HSE06 single point (40 atoms, 8 k-points, spin-polarised): 4.7 min on 16 vCPUs (Intel Xeon).", "HSE06 DFPT permittivity and Born charges with their ground state (40 atoms, 8 k-points, further k-points of its own for the field's response, spin-polarised): 29 min on 32 vCPUs (Intel Xeon).", "PBEsol+U single point, 2 runs (40 atoms, 16 k-points, spin-polarised): 65 to 82 s each on 4 vCPUs (Intel Xeon).", "PBEsol+U single point (40 atoms, 60 k-points, spin-polarised): 44 s on 16 vCPUs (Intel Xeon).", "PBEsol+U search for the lowest filling of the orbitals (40 atoms, 6 k-points, spin-polarised, light settings): 17 min on 4 vCPUs (Intel Xeon).", "PBEsol+U relaxation (40 atoms, 16 k-points, spin-polarised, 8 steps): 26 s on 16 vCPUs (AMD EPYC).", "PBEsol+U single point with band energies, 3 runs (40 atoms, 60 k-points, spin-polarised): from 36 s (bands at 10 k-points) to 65 s (bands at 59 k-points) on 16 vCPUs (Intel Xeon), summing to 2.6 min.", "PBEsol+U DFPT Γ-point phonons, permittivity and Born charges with their ground state (40 atoms, 24 k-points, further k-points of its own for the field's response, spin-polarised): 16 min on 16 vCPUs (Intel Xeon).", "Together these used 69 vCPU-hours."]}}